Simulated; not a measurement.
{"formula": "Na2MnSi2O6", "space_group": "Pnnm", "property": "electric field gradients and quadrupole couplings", "method": {"name": "r²SCAN+U (U = 1.7 eV on Mn)", "program": "dft", "known_error": "In our tests on 74 crystals, none a known magnet or with a U, 83 quadrupole couplings lay typically 10% from the measured ones, but small ones can be far off, and in four salts with nearly degenerate d orbitals Fe's Mössbauer splittings were mostly 1.6 to 3 times too large."}, "notes": ["The gradients are for atoms at rest. Vzz is the tensor's principal value of largest size. A coupling is the size of eQVzz/h, for the isotope's tabulated quadrupole moment Q (Stone, IAEA, INDC(NDS)-0833, 2021). A site's number counts its element's sites in the structure's order.", "The gradients are those of the magnetic state, whose order, uneven filling of the orbitals or slight distortion can give a site a gradient or an asymmetry that the structure's symmetry forbids. Where it makes a site's atoms differ, the largest is given. An NQR line leaves out the hyperfine field of that order, which would split it.", "The remaining notes are on the crystal's structure and ground state.", "In our tests on oxides of divalent Mn or Ni, the gap in r²SCAN with a U was mostly too narrow, by up to 1.8 eV.", "r²SCAN+U can choose the wrong magnetic order, or give one to a crystal that really has none."], "structure": {"cell": {"a": 7.364, "b": 10.315, "c": 10.298}, "sites": [["Na", "2a", 0, 0, 0], ["Na", "2c", 0, 0.5, 0], ["Na", "8h", 0.0217, 0.2376, 0.2647], ["Mn", "2b", 0, 0, 0.5], ["Mn", "4g", 0.2336, 0.7356, 0], ["Si", "4g", 0.2471, 0.218, 0], ["Si", "8h", 0.2197, 0.5044, 0.2722], ["O", "4f", 0, 0.5, 0.2562], ["O", "4g", 0.0577, 0.2949, 0], ["O", "4g", 0.4423, 0.2872, 0], ["O", "8h", 0.2047, 0.0578, 0.3641], ["O", "8h", 0.2131, 0.8692, 0.1663], ["O", "8h", 0.232, 0.1214, 0.126]], "relaxed_in": "r²SCAN+U (U = 1.7 eV on Mn)", "starting_structure": "a calculated one from the Materials Project"}, "values": {"sites": {"Na1": {"Vzz_1e21_V_per_m2": 0.53, "asymmetry": 0.63, "Vzz_axis": "at 76° to its shortest bond (to O)", "isotope": "23Na", "quadrupole_coupling_size_MHz": 1.32, "highest_NQR_line_MHz": 0.704}, "Na2": {"Vzz_1e21_V_per_m2": -3.02, "asymmetry": 0.03, "Vzz_axis": "towards a neighbouring O", "isotope": "23Na", "quadrupole_coupling_size_MHz": 7.6, "highest_NQR_line_MHz": 3.8}, "Na3": {"Vzz_1e21_V_per_m2": -1.09, "asymmetry": 0.55, "Vzz_axis": "towards a neighbouring O", "isotope": "23Na", "quadrupole_coupling_size_MHz": 2.73, "highest_NQR_line_MHz": 1.43}, "Mn1": {"Vzz_1e21_V_per_m2": 3.12, "asymmetry": 0.73, "isotope": "55Mn", "quadrupole_coupling_size_MHz": 24.9, "highest_NQR_line_MHz": 6.9}, "Mn2": {"Vzz_1e21_V_per_m2": 0.82, "asymmetry": 0.51, "isotope": "55Mn", "quadrupole_coupling_size_MHz": 6.54, "highest_NQR_line_MHz": 1.88}, "Si1": {"Vzz_1e21_V_per_m2": -4.73, "asymmetry": 0.39}, "Si2": {"Vzz_1e21_V_per_m2": -4.18, "asymmetry": 0.32}, "O1": {"Vzz_1e21_V_per_m2": 8.56, "asymmetry": 0.16, "isotope": "17O", "quadrupole_coupling_size_MHz": 5.3, "highest_NQR_line_MHz": 1.58}, "O2": {"Vzz_1e21_V_per_m2": 6.48, "asymmetry": 0.12, "isotope": "17O", "quadrupole_coupling_size_MHz": 4.01, "highest_NQR_line_MHz": 1.2}, "O3": {"Vzz_1e21_V_per_m2": 5.4, "asymmetry": 0.34, "isotope": "17O", "quadrupole_coupling_size_MHz": 3.34, "highest_NQR_line_MHz": 0.981}, "O4": {"Vzz_1e21_V_per_m2": 5.48, "asymmetry": 0.6, "isotope": "17O", "quadrupole_coupling_size_MHz": 3.39, "highest_NQR_line_MHz": 0.958}, "O5": {"Vzz_1e21_V_per_m2": 6.03, "asymmetry": 0.08, "isotope": "17O", "quadrupole_coupling_size_MHz": 3.73, "highest_NQR_line_MHz": 1.12}, "O6": {"Vzz_1e21_V_per_m2": 8.42, "asymmetry": 0.13, "isotope": "17O", "quadrupole_coupling_size_MHz": 5.21, "highest_NQR_line_MHz": 1.56}}}, "ground_state": {"method": "r²SCAN+U", "program": "dft", "energy_above_hull_meV_per_atom": 14, "magnetic_order": "antiferromagnetic"}, "run_times": {"this_property": ["r²SCAN+U single point with electric field gradients (66 atoms, 54 k-points, spin-polarised): 4.2 min on 16 vCPUs (Intel Xeon)."]}}